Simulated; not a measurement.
{"material": "amorphous As₂₈Sb₆Te₅₂Se₁₄", "nominal_atomic_percent": {"As": 28.0, "Sb": 6.0, "Se": 14.0, "Te": 52.0}, "how_its_cells_were_made": "A learned potential (a NEP) cooled 6 melts of about 100 atoms (starting temperature 1200 K) at 0.7 K/ps, under 0.3 GPa, and another, PET-MAD, annealed them. VASP, in r²SCAN+rVV10 without spin, then relaxed each glass's atoms and volume at 0 K. The melts were cooled under a load, which was chosen to bring six trial glasses near their measured densities. So fast a quench leaves more disorder than a real glass has, and the composition may really crystallise or unmix.", "cell": "Number 4 of 6. One cell's values scatter about the glass's.", "atoms_in_the_cell": {"As": 28, "Sb": 6, "Se": 14, "Te": 52}, "structure": {"method": "A learned potential's quench, last relaxed in r²SCAN+rVV10 by our DFT code.", "cubic_cell_side_angstrom": 15.076, "positions_angstrom": {"As": [[13.34, 2.81, 8.91], [1.1, 11.26, 5.06], [9.15, 4.41, 4.99], [3.66, 5.99, 6.01], [8.68, 14.3, 4.46], [12.28, 14.33, 5.1], [10.77, 1.23, 12.69], [1.23, 3.4, 6.55], [11.97, 5.92, 1.69], [4.77, 2.84, 13.43], [3.46, 0.04, 10.82], [5.85, 1.71, 0.27], [14.49, 12.87, 11.79], [0.36, 10.55, 7.31], [12.68, 11.2, 14.28], [4.67, 3.03, 2.07], [3.64, 9.97, 3.19], [9.98, 9.08, 7.2], [1.7, 3.03, 10.31], [6.69, 12.04, 2.5], [3.61, 9.57, 12.36], [10.67, 14.5, 7.88], [4.78, 7.25, 9.78], [14.22, 14.46, 3.57], [10.75, 6.13, 11.24], [8.69, 3.97, 13.8], [2.03, 1.49, 12.24], [2.39, 5.14, 7.98]], "Sb": [[12.44, 8.65, 4.71], [14.9, 6.76, 10.46], [13.92, 2.94, 14.03], [14.52, 3.47, 2.58], [5.8, 7.86, 0.72], [9.39, 12.72, 13.92]], "Se": [[11.47, 2.41, 14.67], [7.67, 1.19, 5.43], [5.81, 8.83, 3.12], [14.93, 12.11, 14.02], [10.83, 7.05, 6.25], [7.53, 14.29, 2.34], [13.62, 6.84, 3.26], [14.72, 1.46, 0.97], [10.7, 0.17, 3.52], [9.36, 2.97, 11.7], [11.54, 12.42, 12.49], [8.99, 0.22, 13.98], [11.89, 3.74, 2.67], [13.94, 8.48, 12.13]], "Te": [[3.95, 14.76, 7.0], [11.72, 8.55, 10.85], [9.19, 14.99, 10.02], [13.05, 11.29, 8.22], [10.22, 11.14, 2.83], [2.73, 6.33, 2.03], [3.39, 8.55, 6.52], [7.17, 4.66, 6.72], [0.78, 13.84, 5.5], [14.32, 8.26, 6.89], [8.59, 7.88, 9.22], [7.87, 2.81, 3.38], [5.68, 1.27, 11.51], [4.48, 12.34, 3.94], [3.49, 12.91, 12.25], [12.98, 13.94, 8.99], [5.97, 8.4, 7.67], [7.6, 5.76, 1.38], [2.76, 10.69, 0.76], [6.34, 4.89, 12.99], [0.76, 1.45, 8.31], [12.95, 4.72, 11.28], [7.49, 12.42, 7.05], [2.54, 3.94, 0.75], [2.25, 7.84, 13.82], [14.12, 1.7, 4.85], [1.86, 5.68, 12.13], [3.76, 0.85, 3.16], [2.8, 8.99, 9.9], [14.09, 5.55, 0.06], [7.59, 9.77, 14.72], [8.21, 9.84, 5.46], [11.07, 2.02, 7.68], [14.28, 11.01, 3.28], [7.82, 12.92, 11.33], [11.48, 11.75, 5.3], [6.9, 10.89, 9.33], [3.83, 2.12, 5.75], [1.51, 6.01, 4.5], [0.49, 9.25, 1.56], [9.11, 6.65, 3.59], [4.07, 3.5, 9.31], [5.97, 8.5, 11.82], [5.86, 12.18, 15.05], [11.69, 12.81, 1.11], [6.44, 14.95, 8.23], [8.86, 5.12, 8.82], [13.69, 4.61, 7.1], [1.55, 12.05, 10.49], [4.17, 14.79, 0.19], [14.68, 0.44, 11.87], [9.83, 6.36, 13.68]]}}, "density": {"method": "The volume that VASP's r²SCAN+rVV10 gave after the learned potential's quench.", "known_error": "It was about 4% under the measured density in 32 chalcogenide glasses and films.", "g_per_cm3": 5.12}, "thermal_conductivity": {"method": "Calculated by the harmonic theory of Allen and Feldman, in r²SCAN+rVV10 without spin, by our plane-wave PAW DFT code. That relaxed the cell's atoms again at its volume, to 0.003 eV/Å, and found its force constants by perturbation theory, at 300 eV and Γ. They were interpolated to 4×4×4 wavevectors, with the long-ranged forces of the Born charges. A mode's diffusivity sums its couplings to the others by the heat flux, and we gave that sum's delta function a Gaussian's standard deviation of 0.29 meV, which is four spacings of the lower half of the modes. The modes have Bose–Einstein statistics, and the structure is frozen at every temperature. Anharmonicity, the long free paths of sound waves, any electrons' heat and a film's interfaces are left out.", "known_error": "It usually reads low, and it failed its check on changes. For about 35 chalcogenide glasses and films at room temperature, it gave a median of about 0.75 of the measured value, and 0.6 to 1.15 for eight in ten. Most bulk selenides read about 0.7, as did Ge₂Sb₂Te₅, the best-measured film, while one laboratory's films and two Te-rich glasses mostly read high. It followed the changes among bulk Ge–Ga–Se glasses, but among like tellurides it did worse than assuming none. Other temperatures are unchecked, and many such glasses soften or crystallise below 600 K.", "at_300_k_w_per_m_k": 0.124, "along_x_y_and_z_at_300_k_w_per_m_k": [0.115, 0.134, 0.122], "by_temperature_w_per_m_k": {"100 K": 0.117, "150 K": 0.121, "200 K": 0.122, "250 K": 0.123, "300 K": 0.124, "400 K": 0.124, "500 K": 0.124, "600 K": 0.124}}, "dielectric_response": {"method": "Perturbation theory in r²SCAN+rVV10 by our DFT code, on one shifted k-point, with the ions' part from the harmonic modes at Γ. One soft mode can dominate that part in a cell.", "known_error": "These weren't checked against measurements, and defect levels in a quenched cell's gap can inflate them. In 99 chalcogenide cells the electronic constant was a median 6% above that of a method in VASP, and the static one 9%. In this cell, the program warned that the k-points may be too few for this response.", "electronic_dielectric_constant": 14.0, "static_dielectric_constant": 28.0, "mean_born_charges_e": {"As": 1.13, "Sb": 3.27, "Se": -1.49, "Te": -0.58}}, "run_times": ["r²SCAN+rVV10 relaxation, perturbation theory with a field and Allen–Feldman sums in our DFT code (100 atoms): 3,547 s on 16 vCPUs (AMD EPYC)."]}